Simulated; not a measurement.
{"formula": "GaTiTaO6", "space_group": "P4_2nm", "property": "elastic stiffness", "method": {"name": "r²SCAN, from the stresses under strains of about 1% with the atoms relaxed, at 0 K", "program": "dft", "known_error": "In our tests of r²SCAN on semiconductors and insulators without moments, the bulk modulus was typically 6% from the measured one (167 crystals), and the shear modulus 4%, mostly too high (57)."}, "notes": ["The constants are the independent ones, in Voigt's notation, with x along a and y in the plane of a and b.", "The first three moduli are a polycrystal's, as Hill's means of Reuss's and Voigt's bounds, and they give the sound speeds and the Debye temperature. The hydrostatic bulk modulus is a single crystal's, in the limit of zero pressure. The minimum conductivity is Cahill's estimate of what vibrations alone would carry in the same solid fully disordered, at high temperature, and isn't the crystal's.", "An elastically stable crystal can still have unstable vibrations.", "The values leave out spin–orbit coupling.", "The remaining notes are on the crystal's structure and ground state.", "The gap in r²SCAN is typically 20 to 30% too narrow, by our tests."], "structure": {"cell": {"a": 4.624, "c": 8.992}, "sites": [["Ga", "2a", 0, 0, 0], ["Ti", "2a", 0, 0, 0.332], ["Ta", "2a", 0, 0, 0.666], ["O", "4c", 0.1953, 0.1953, 0.1673], ["O", "4c", 0.1955, 0.1955, 0.4982], ["O", "4c", 0.199, 0.199, 0.8321]], "relaxed_in": "r²SCAN", "starting_structure": "a calculated one from the Materials Project"}, "values": {"bulk_modulus_GPa": 236, "shear_modulus_GPa": 116, "young_modulus_GPa": 298, "poisson_ratio": 0.29, "elastically_stable": true, "elastic_constants_GPa": {"C11": 301, "C12": 197, "C13": 169, "C33": 483, "C44": 120, "C66": 216}, "density_g_per_cm3": 6.81, "hydrostatic_bulk_modulus_GPa": 233, "bulk_modulus_bounds_GPa": [233, 239], "shear_modulus_bounds_GPa": [103, 128], "universal_anisotropy_index": 1.2, "bulk_over_shear_modulus": 2.04, "young_moduli_along_x_y_z_GPa": [164, 164, 369], "linear_compressibilities_along_x_y_z_per_TPa": [1.71, 1.71, 0.87], "longitudinal_sound_speed_km_per_s": 7.57, "transverse_sound_speed_km_per_s": 4.12, "mean_sound_speed_km_per_s": 4.59, "debye_temperature_K": 621, "minimum_lattice_thermal_conductivity_W_per_m_K": 1.8}, "ground_state": {"method": "r²SCAN", "program": "dft", "energy_above_hull_meV_per_atom": 24, "magnetic_order": "none"}, "run_times": {"this_property": ["r²SCAN relaxation in a fixed cell for the elastic constants, 5 runs (18 atoms, 100 k-points): from 14 s (2 steps) to 1.7 min (12 steps) on 4 vCPUs, summing to 4.7 min."]}}